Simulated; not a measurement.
{"material": "AlN with Mg on 8.33% of the cation sites and Zr on 8.33% of the cation sites, as a (0001) film at +2% biaxial strain", "wanted": "its permittivity, stiffness and piezoelectric constants", "series": ["AlN with 4 Mg on cation sites and 4 X on cation sites, in a cell of 48 formula units, as a film at +2% strain: the element X changes", "AlN with 4 Mg on cation sites and 4 Zr on cation sites, in a cell of 48 formula units, as a film: the strain changes", "AlN with 4 X on cation sites and 4 Zr on cation sites, in a cell of 48 formula units, as a film at +2% strain: the element X changes", "AlN with n Mg on cation sites and n Zr on cation sites, in a cell of 48 formula units, as a film at +2% strain: the number n changes"], "method": "Plane-wave PAW DFT in our DFT code, at 0 K, in a neutral periodic cell of 48 formula units, Al40Mg4Zr4N48, with a smooth cutoff centred at 570 eV (510 in HSE06). Structures were searched with the learned potential PET-MAD, and relaxed on the forces of r²SCAN+rVV10. The cations are in one fixed quasi-random arrangement. The film is a bulk cell with no surfaces, whose plane is held at this strain from the same composition's stress-free wurtzite phase (positive is tensile). Its height is free. Values in r²SCAN, PBEsol and LDA are each relaxed again in that functional, on its own lattice. Gaps are between the last filled and the first empty level on four k-points that include Γ, after a search for lower electronic states, and HSE06's are on the r²SCAN+rVV10 structures. Optical permittivities and Born charges are by perturbation theory, on k-points that our DFT code refines. The ions' harmonic response, the stiffness and the Berry phases are by finite differences on the k-point (¼, ¼, ¼).", "definitions": "Permittivities are relative and at fixed strain, stiffnesses are at fixed field, and piezoelectric constants are the proper ones. All are those of one domain, with no part from moving walls, hopping defects or a change of phase. Axis 3 is c, from a cation to the anion that it bonds along c, and the tensors are averaged about it. d33f = e33/C33 and e31f = e31 − e33·C13/C33 are a clamped film's, kt² = e33²/(e33² + ε₀·ε33·C33), and the sound speed is the longitudinal one at open circuit. Stiffnesses are the slopes of the stress in the strained state, and C13 is that of σ3. The effective polar frequency is that at which one vibration with all the Born charges' strength would give the ions' part of the permittivity. The shifts are means along axis 3, for a field or a strain along it, and linearity is tested only there. Coordinations are Hoppe's effective ones.", "known_errors": ["Mean errors of r²SCAN+rVV10 against measurements at room temperature, with marks that were set beforehand: undoped wurtzites' stiffness, 5% on 15 values (mark 10%); undoped wurtzites' piezoelectric constants, 17% on 6 values (mark 20%); undoped wurtzites' static permittivity, 8% on 5 values (mark 15%); AlScN's stiffness, 5% on 14 values (mark 10%) and 8% on 6 changes with doping (mark 50%); AlScN's piezoelectric constants e, 10% on 11 values (mark 20%) and 22% on 2 changes with doping (mark 50%); AlScN's piezoelectric constants d, 13% on 7 values (mark 30%); d33 in wurtzite alloys other than AlScN, 57% on 4 values (mark 30%), which misses; their gain in d33, 37% on 6 changes with doping (mark 50%); AlN alloys' coupling, 36% on 7 values (mark 30%) and 65% on 2 changes with doping (mark 50%), which misses; AlN alloys' sound speed, 6% on 5 values (mark 7%) and 20% on 3 changes with doping (mark 50%); AlN alloys' static permittivity, 19% on 8 values (mark 20%); wurtzites' optical permittivity, 12% on 11 values (mark 10%) and 37% on 5 changes with doping (mark 50%), which misses.", "For AlN and its alloys alone, the sizes were off by these amounts: static permittivity −35 to +15% (9 values); constants e −13 to +24% (14 values); constants d −22 to +28% (9 values); coupling −4 to +94% (7 values); stiffness −16 to +14% (19 values); optical permittivity −6 to −3% (3 values).", "Most alloys' measured values are films' or resonators', and laboratories differ by up to about half, so that error may not all be the method's. Strained films, GaN's piezoelectric constants and hosts other than AlN, GaN and ZnO weren't checked against measurements.", "Against denser k-meshes, in three alloys, the semilocal permittivities, stiffnesses and e33 moved by 0.2% at most, and the shears' e by under 2%.", "In 8 polar cells VASP, along our DFT code's patterns of shifts, differed on average by 12.6% in the ions' part of ε33, 1.2% in e33 and 0.3% in C33.", "In 12 nitride alloys, the standard deviation between two or three quasi-random arrangements was 0 to 8% in e33, 1 to 12% in d33f and 0 to 5% in ε33."], "phases": {"wurtzite": {"static_permittivity_33": {"r²SCAN+rVV10": 11.93, "r²SCAN": 11.92, "PBEsol": 12.93, "LDA": 12.63}, "static_permittivity_11": {"r²SCAN+rVV10": 8.93, "r²SCAN": 8.97, "PBEsol": 9.48, "LDA": 9.26}, "optical_permittivity_33": {"r²SCAN+rVV10": 4.85, "r²SCAN": 4.82, "PBEsol": 5.32, "LDA": 5.22}, "optical_permittivity_11": {"r²SCAN+rVV10": 4.62, "r²SCAN": 4.6, "PBEsol": 5.03, "LDA": 4.94}, "e33_C_per_m2": {"r²SCAN+rVV10": 2.44, "r²SCAN": 2.37, "PBEsol": 2.6, "LDA": 2.7}, "e31_C_per_m2": {"r²SCAN+rVV10": -0.56, "r²SCAN": -0.53, "PBEsol": -0.61, "LDA": -0.65}, "e15_C_per_m2": {"r²SCAN+rVV10": -0.19, "r²SCAN": -0.17, "PBEsol": -0.21, "LDA": -0.22}, "d33f_pm_per_V": {"r²SCAN+rVV10": 9.89, "r²SCAN": 9.53, "PBEsol": 11.78, "LDA": 11.82}, "e31f_C_per_m2": {"r²SCAN+rVV10": -1.69, "r²SCAN": -1.59, "PBEsol": -1.94, "LDA": -2.06}, "thickness_coupling_kt2_percent": {"r²SCAN+rVV10": 18.6, "r²SCAN": 17.6, "PBEsol": 21.1, "LDA": 22.2}, "C33_GPa": {"r²SCAN+rVV10": 247, "r²SCAN": 249, "PBEsol": 220, "LDA": 228}, "C11_GPa": {"r²SCAN+rVV10": 325, "r²SCAN": 323, "PBEsol": 304, "LDA": 319}, "C12_GPa": {"r²SCAN+rVV10": 119, "r²SCAN": 115, "PBEsol": 117, "LDA": 124}, "C13_GPa": {"r²SCAN+rVV10": 113, "r²SCAN": 111, "PBEsol": 113, "LDA": 120}, "C44_GPa": {"r²SCAN+rVV10": 117, "r²SCAN": 117, "PBEsol": 108, "LDA": 113}, "sound_speed_along_c_km_per_s": {"r²SCAN+rVV10": 9.41, "r²SCAN": 9.41, "PBEsol": 9.04, "LDA": 9.15}, "gap_eV": {"r²SCAN+rVV10": 2.83, "r²SCAN": 2.85, "PBEsol": 2.42, "LDA": 2.39, "HSE06": 3.63}, "lattice_constants_A": {"r²SCAN+rVV10": [3.238, 4.922], "r²SCAN": [3.242, 4.932], "PBEsol": [3.246, 4.917], "LDA": [3.221, 4.874]}, "what_explains_them_in_r²SCAN+rVV10": {"c_over_a": 1.52, "mean_u": 0.3939, "least_and_most_buckling_of_a_column_A": [0.28, 0.59], "volume_per_cation_site_A3": 22.34, "density_g_per_cm3": 3.428, "by_element": {"Al": {"coordination": 4.0, "bond_A": 1.913, "bader_charge_e": 2.49, "born_charge_11_33_e": [2.57, 2.76], "shift_against_N_pm_per_MV_per_cm": 0.27, "shift_against_N_pm_per_percent_of_strain": 1.2}, "Mg": {"coordination": 4.0, "bond_A": 2.079, "bader_charge_e": 1.7, "born_charge_11_33_e": [1.83, 2.1], "shift_against_N_pm_per_MV_per_cm": 0.35, "shift_against_N_pm_per_percent_of_strain": 1.74}, "Zr": {"coordination": 4.1, "bond_A": 2.075, "bader_charge_e": 2.31, "born_charge_11_33_e": [3.77, 4.3], "shift_against_N_pm_per_MV_per_cm": 0.47, "shift_against_N_pm_per_percent_of_strain": 2.16}, "N": {"coordination": 3.9, "bond_A": 1.933, "bader_charge_e": -2.41, "born_charge_11_33_e": [-2.61, -2.84]}}, "mean_stress_in_the_plane_GPa": 7.4, "effective_polar_frequency_11_33_per_cm": [609, 515], "ions'_part_of_the_permittivity_33": {"linear": 7.08, "between fields of ±1 MV/cm": 7.07}, "with_the_ions_clamped": {"e33_C_per_m2": -0.34, "C33_GPa": 393}, "ions'_part_of_e33_C_per_m2": {"linear": 2.78, "between strains of ±0.5%": 2.78}}}}, "changes": {"from": "AlN with Mg on 8.33% of the cation sites and Zr on 8.33% of the cation sites, as a (0001) film at 0% biaxial strain", "the wurtzite phase's static permittivity along c": {"r²SCAN+rVV10": 0.79, "r²SCAN": 0.75, "PBEsol": 0.95, "LDA": 0.95, "methods_agree_on_the_sign": "yes"}, "the wurtzite phase's e33, in C/m²": {"r²SCAN+rVV10": 0.52, "r²SCAN": 0.51, "PBEsol": 0.59, "LDA": 0.6, "methods_agree_on_the_sign": "yes"}, "the wurtzite phase's d33 with its plane clamped, in pm/V": {"r²SCAN+rVV10": 3.58, "r²SCAN": 3.42, "PBEsol": 4.51, "LDA": 4.54, "methods_agree_on_the_sign": "yes"}, "the wurtzite phase's thickness coupling kt², in %": {"r²SCAN+rVV10": 7.7, "r²SCAN": 7.3, "PBEsol": 9.0, "LDA": 9.3, "methods_agree_on_the_sign": "yes"}, "the wurtzite phase's C33, in GPa": {"r²SCAN+rVV10": -57, "r²SCAN": -55, "PBEsol": -57, "LDA": -60, "methods_agree_on_the_sign": "yes"}}, "r²SCAN+rVV10_structure_of_the_wurtzite_phase": {"cell_A": [[9.713, 0.0, 0.0], [0.0, 11.216, 0.0], [0.0, 0.0, 9.844]], "fractional_positions": {"Al": "0.0001 0.9996 0.9992; 0.1655 0.2462 0.9985; 0.0018 0.1612 0.2518; 0.1635 0.4075 0.2488; 0.9983 0.9987 0.5029; 0.1629 0.2454 0.5029; 0.9996 0.1655 0.7505; 0.1634 0.4114 0.7531; 0.0067 0.5035 0.9944; 0.1595 0.7563 0.9940; 0.0026 0.6730 0.2546; 0.1618 0.9251 0.2528; 0.9961 0.5003 0.5080; 0.1600 0.7589 0.5070; 0.9999 0.6688 0.7499; 0.1653 0.9208 0.7515; 0.3320 0.0003 0.9985; 0.5011 0.2484 0.9997; 0.3317 0.1683 0.2506; 0.5013 0.4021 0.2485; 0.5028 0.2425 0.5032; 0.3341 0.1621 0.7512; 0.3328 0.4916 0.0006; 0.4984 0.7567 0.9891; 0.5022 0.9294 0.2553; 0.5041 0.7586 0.5110; 0.4979 0.9203 0.7517; 0.8327 0.2441 0.9934; 0.6660 0.1585 0.2526; 0.6697 0.9979 0.5033; 0.8333 0.2455 0.5060; 0.6650 0.1653 0.7513; 0.8359 0.4165 0.7561; 0.6613 0.4979 0.9894; 0.8413 0.7542 0.9941; 0.8360 0.9241 0.2529; 0.6730 0.4987 0.5126; 0.8367 0.7529 0.5074; 0.6712 0.6700 0.7533; 0.8363 0.9181 0.7522", "Mg": "0.3318 0.0024 0.4977; 0.5014 0.4092 0.7503; 0.3305 0.6693 0.7544; 0.6673 0.0001 0.9946", "Zr": "0.3268 0.6714 0.2264; 0.3320 0.4956 0.4934; 0.8379 0.4120 0.2378; 0.6688 0.6736 0.2414", "N": "0.9992 0.0028 0.1934; 0.1612 0.2473 0.1925; 0.9973 0.1647 0.4453; 0.1469 0.4098 0.4411; 0.9988 0.0031 0.6951; 0.1644 0.2477 0.6966; 0.9999 0.1658 0.9436; 0.1661 0.4136 0.9475; 0.0155 0.5101 0.1902; 0.1509 0.7630 0.1901; 0.9989 0.6644 0.4472; 0.1520 0.9141 0.4409; 0.0001 0.4993 0.7007; 0.1538 0.7582 0.6969; 0.0013 0.6657 0.9431; 0.1650 0.9193 0.9468; 0.3311 0.0029 0.1984; 0.5028 0.2421 0.1952; 0.3312 0.1843 0.4396; 0.5194 0.4100 0.4443; 0.3302 0.9992 0.7058; 0.4994 0.2342 0.6915; 0.3323 0.1679 0.9478; 0.4970 0.4154 0.9589; 0.3329 0.4827 0.2073; 0.5002 0.7692 0.1865; 0.3332 0.6805 0.4457; 0.5129 0.9134 0.4446; 0.3199 0.4931 0.6942; 0.5124 0.7546 0.7005; 0.3295 0.6630 0.9778; 0.4873 0.9142 0.9419; 0.6699 0.9988 0.2051; 0.8343 0.2355 0.1909; 0.6708 0.1647 0.4465; 0.8343 0.4155 0.4498; 0.6704 0.9997 0.6986; 0.8345 0.2519 0.6983; 0.6664 0.1791 0.9408; 0.8370 0.4175 0.9572; 0.6548 0.4946 0.1878; 0.8475 0.7582 0.1915; 0.6690 0.6649 0.4521; 0.8351 0.9147 0.4473; 0.6804 0.5060 0.7028; 0.8352 0.7509 0.6984; 0.6687 0.6683 0.9550; 0.8471 0.9118 0.9415"}}, "run_times": ["one phase's search with PET-MAD, and its r²SCAN+rVV10 relaxations in our DFT code (96 atoms): 162 s on 4 vCPUs (AMD EPYC).", "one phase's search with PET-MAD, and its r²SCAN+rVV10 relaxations in our DFT code (96 atoms): 140 s on 8 vCPUs (AMD EPYC).", "one phase's r²SCAN+rVV10 relaxations in our DFT code as a clamped film, with starts and steps from PET-MAD (96 atoms): 156 s on 8 vCPUs (AMD EPYC).", "r²SCAN+rVV10 relaxations and responses to fields and strains, for 1 phase, in our DFT code (96 atoms): 1,197 s on 16 vCPUs (Intel Xeon).", "the phases relaxed again in r²SCAN, in our DFT code, with steps from PET-MAD (96 atoms): 250 s on 8 vCPUs (Intel Xeon).", "r²SCAN relaxations and responses to fields and strains, for 1 phase, in our DFT code (96 atoms): 390 s on 16 vCPUs (AMD EPYC).", "the phases relaxed again in PBEsol, in our DFT code, with steps from PET-MAD (96 atoms): 134 s on 8 vCPUs (Intel Xeon).", "PBEsol relaxations and responses to fields and strains, for 1 phase, in our DFT code (96 atoms): 588 s on 16 vCPUs (AMD EPYC).", "the phases relaxed again in LDA, in our DFT code, with steps from PET-MAD (96 atoms): 61 s on 8 vCPUs (Intel Xeon).", "LDA relaxations and responses to fields and strains, for 1 phase, in our DFT code (96 atoms): 338 s on 16 vCPUs (AMD EPYC).", "HSE06 single points in our DFT code, with a search for lower electronic states (96 atoms): 107 s on 16 vCPUs (Intel Xeon)."]}